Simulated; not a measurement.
{"formula": "BaSr3Zn2", "space_group": "P4mm", "property": "plasma frequency and Fermi velocity", "method": {"name": "r²SCAN", "program": "The DFT code and BoltzTraP2 26.3.1", "known_error": "In our tests on 28 metals, its plasma frequencies missed the measured ones by 13% in the median and were mostly too high, most of all in the magnets Fe and FeSn, at 1.7 and 2.6 times the measured."}, "notes": ["BoltzTraP2 interpolated the bands from 98 irreducible k-points. The sums over the Fermi surface are at 300 K, without spin–orbit coupling. The plasma frequency is Drude's, unscreened. All electrons are taken to have one mean free path λ, which isn't calculated. Correlations that make electrons heavier are left out.", "These are the figures of the magnetic order that is given, and can change much with that order."], "values": {"plasma_frequency_eV": 2.93, "rms_fermi_velocity_1e5_m_per_s": 4.82, "resistivity_times_mean_free_path_1e-16_ohm_m2": 29.2, "lowest_plasma_frequency_eV": 1.93, "highest_plasma_frequency_eV": 3.32, "resistivity_times_mean_free_path_along_best_axis_1e-16_ohm_m2": 22.9, "resistivity_times_mean_free_path_along_worst_axis_1e-16_ohm_m2": 65.7, "spin_polarisation_of_current_percent": 0}, "structure": {"cell": {"a": 4.008, "c": 14.642}, "sites": [["Ba", "1a", 0, 0, 0], ["Sr", "1a", 0, 0, 0.2596], ["Sr", "1b", 0.5, 0.5, 0.4947], ["Sr", "1b", 0.5, 0.5, 0.7486], ["Zn", "1a", 0, 0, 0.6218], ["Zn", "1b", 0.5, 0.5, 0.1376]], "relaxed_in": "r²SCAN", "starting_structure": "a calculated one from the Open Quantum Materials Database"}, "ground_state": {"method": "r²SCAN", "program": "dft", "energy_above_hull_meV_per_atom": null, "magnetic_order": "ferrimagnetic"}, "notes_on_the_results": {"notes": ["The plasma frequency is 3.32 eV in the ab plane and 1.93 along c, with a root mean square of 2.93.", "The resistivity times λ is 22.9 × 10⁻¹⁶ Ω m² in the ab plane and 65.7 along c, with a harmonic mean of 29.2.", "The mean plasma frequency is 2.07 eV for the majority spin and 2.07 eV for the minority spin, which add in squares. In these sums the two spins have 0.24 and 0.32 states per eV and atom, with root-mean-square velocities of 5.20 and 4.51 × 10⁵ m/s. With one relaxation time, the current's spin polarisation is 0%.", "The remaining notes are on the crystal's structure and ground state.", "The spin density's absolute value adds up to 1.10 μB per formula unit, and the moments within atomic spheres, without their signs, to 0.14. Before it's relaxed, this state lies 3.6 meV per atom below the one without spin, and 3.5 on a finer k-mesh. DFT often gives a metal weak moments that the real one lacks, so this one's may not be real.", "The lowest antiferromagnetic state lies 1.6 meV per atom above this one, with the full k-points and before either is relaxed.", "The energy above the hull has no value, since the competing phases weren't searched for spins that no one atom holds, which could lower them too."]}, "run_times": {"this_property": ["r²SCAN single point with band energies, 3 runs (6 atoms, 392 k-points, spin-polarised): from 2.0 min (bands at 45 k-points) to 3.3 min (bands at 320 k-points) on 4 vCPUs (Intel Xeon), summing to 7.5 min.", "BoltzTraP2, band interpolation and Boltzmann transport, 2 runs (6 atoms, 11 bands): 6 s (98 irreducible k-points) and 9 s (45 irreducible k-points) on 4 vCPUs (AMD EPYC).", "Together these used 31 vCPU-minutes."]}}